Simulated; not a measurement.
{"material": "amorphous Si₆₄Al₃₁Ca₅ oxide", "family": "silicate glasses and oxynitrides", "design": {"base": "Si", "second": "Ca", "second_percent": 5, "third": "Al", "third_percent": 31, "fourth": null, "fourth_percent": 0, "nitrogen": 0}, "nominal_atomic_percent": {"Al": 11.09, "Ca": 1.79, "O": 64.22, "Si": 22.9}, "method": "The learned potential PET-MAD-S 1.6 cooled 6 melts of about 100 atoms (starting temperature 3800 to 4300 K) at 83 to 95 K/ps, with its pressure corrected to DFT's, to 45% of their starting temperature, and then to 300 K in a few ps. r²SCAN+rVV10 then relaxed each glass's atoms and volume at 0 K. Springs kept the hot anions from pairing. So fast a quench leaves more disorder than a real glass has, and the composition may really crystallise or unmix. VASP then calculated the cells in r²SCAN+rVV10 at one k-point, without spin. A cell counts as relaxed if no force is over 0.15 eV/Å. A learned potential proposes how the ions follow a strain or a field, and directions in which it slides are pinned. That can leave one cell's modulus a fifth too high. The moduli are Voigt's averages, an upper bound. Neighbours are counted within 1.32 times the cation's usual distance to its three nearest anions, and their means are over the cations. The mean bond length averages each kind of bond's median. The formation energy is from the elements' crystals and molecules, whose runs had their own cutoff and k-meshes, with no correction. The electrons' responses are plain r²SCAN's. The spectrum is of independent electrons on a finer mesh, with the empty bands raised by HSE06's shift. Tauc's line is fitted where α is 30,000 to 200,000 per cm, and no gap is given where it ends well below the cells' lowest transitions. The index is at 633 nm, from ε∞ in a finite field, with that spectrum's dispersion.", "check_against_measurements": {"summary": "Against measurements on dense films and bulk glasses of oxides and oxynitrides, this method's mean error, and its root-mean-square error in a change, were: density 1% low and 5% (45 cases); Young's modulus 18% low and 21% (29 cases); index 1% high and 3% (34 cases); dielectric constant κ 3% low and 37% (76 cases); Tauc gap 13% low and 23% (31 cases, and 1 with no value). Over amorphous materials of all sorts, they were 1% high and 2% for 50 bond lengths, and 1% high and 13% for 53 coordination numbers. No formation energy or thermal conductivity was compared.", "properties": {"density": {"bar": "met", "least_change_taken_as_resolved": "12%"}, "Young's modulus": {"bar": "missed, with an error in a change of 21% (23% among films), against a bar of 11% and 64% for predicting no change", "least_change_taken_as_resolved": "26%"}, "refractive index": {"bar": "missed, with an error in a change of 4.1% among films, against a bar of 3.5% and 19% for predicting no change", "least_change_taken_as_resolved": "7%"}, "dielectric constant κ": {"bar": "missed, with an error in a change of 37% (45% among films), against a bar of 15% and 90% for predicting no change", "least_change_taken_as_resolved": "57%"}, "Tauc gap": {"bar": "missed, with an error in a change of 23%, against a bar of 9% and 39% for predicting no change", "least_change_taken_as_resolved": "26%"}, "mean bond length": {"bar": "missed, with an error in a change of 2.7% among films, against a bar of 2% and 22% for predicting no change", "least_change_taken_as_resolved": "4%"}, "mean coordination number": {"bar": "missed, with an error in a change of 13% (15% among films), against a bar of 10% and 69% for predicting no change", "least_change_taken_as_resolved": "17%"}}}, "density_g_per_cm3": {"mean": 2.36, "standard_error": 0.037, "cells": 6}, "youngs_modulus_gpa": {"mean": 70.196, "standard_error": 2.294, "cells": 6}, "refractive_index": {"mean": 1.5, "standard_error": 0.008, "cells": 4}, "static_dielectric_constant": {"mean": 4.789, "standard_error": 0.052, "cells": 4}, "tauc_gap_ev": {"mean": 6.662, "standard_error": 0.133, "cells": 4}, "mean_coordination": {"mean": 4.135, "standard_error": 0.013, "cells": 6}, "mean_bond_length_angstrom": {"mean": 1.729, "standard_error": 0.003, "cells": 6}, "formation_energy_ev_per_atom": {"mean": -3.023, "standard_error": 0.006, "cells": 6}, "reuss_lower_bound_on_youngs_modulus_gpa": 63.1, "neighbours": {"Al": {"O": {"number": 4.121, "median_distance_angstrom": 1.767}}, "Ca": {"O": {"number": 5.909, "median_distance_angstrom": 2.479}}, "O": {"Al": {"number": 0.705, "median_distance_angstrom": 1.767}, "Ca": {"number": 0.168, "median_distance_angstrom": 2.479}, "Si": {"number": 1.43, "median_distance_angstrom": 1.622}}, "Si": {"O": {"number": 4.0, "median_distance_angstrom": 1.622}}}, "spectrum": {"note": "Near and below the gap it includes the defect states that so fast a quench leaves.", "photon_energy_ev": [5.7, 6.2, 6.7, 7.2, 7.7, 8.2, 8.7, 9.2, 9.7], "epsilon_2": [0.002, 0.008, 0.024, 0.075, 0.162, 0.321, 0.528, 0.74, 0.955]}, "notes_on_the_results": {"remarks": ["HSE06's highest filled and lowest empty levels at Γ, which may be a defect's, lie 5.05, 5.84, 5.55, 6.05 eV apart in the cells. It puts the six levels on each side of the gap 1.16 eV further apart, on average, than r²SCAN does.", "Tauc's line is fitted to the cells' mean r²SCAN spectrum of independent electrons, raised by that much, where α is 30,000 to 200,000 cm⁻¹. α first reaches 10,000 cm⁻¹ at 7.00 eV and 100,000 cm⁻¹ at 8.40 eV.", "The cells' own indices are 1.498, 1.492, 1.524, 1.485, and those cells' mean density is 2.333 g/cm³."]}, "run_times": ["melt and quench on the learned potential PET-MAD-S 1.6 (with VASP's single points, to correct its pressure), 6 runs (98 to 103 atoms): 6,638 to 7,495 s each on 4 vCPUs (AMD EPYC).", "r²SCAN+rVV10 relaxation in VASP, 6 runs (98 to 103 atoms): 307 to 1,098 s each on 16 vCPUs (AMD EPYC, Intel Xeon).", "r²SCAN response to a field in VASP, 4 runs (98 to 103 atoms): 1,073 to 1,875 s each on 16 vCPUs (AMD EPYC).", "r²SCAN+rVV10 force constants in VASP, 4 runs (98 to 103 atoms): 464 to 950 s each on 16 vCPUs (AMD EPYC).", "r²SCAN+rVV10 elastic constants in VASP, 6 runs (98 to 103 atoms): 675 to 4,023 s each on 16 vCPUs (AMD EPYC, Intel Xeon).", "HSE06 levels in VASP, 4 runs (98 to 103 atoms): 157 to 263 s each on 16 vCPUs (AMD EPYC).", "r²SCAN optical spectrum in VASP, 4 runs (98 to 103 atoms): 373 to 723 s each on 16 vCPUs (AMD EPYC, Intel Xeon).", "r²SCAN response to a field in VASP (again, by damped steps, as the Born charges had missed their sum rule) (98 atoms): 2,482 s on 16 vCPUs (AMD EPYC)."]}